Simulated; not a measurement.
{"formula": "Ti5PdZn6", "space_group": "Immm", "property": "relaxed structure and formation energy", "method": {"name": "r²SCAN", "program": "dft", "known_error": "On alloys and other crystals with few anions or none in our tests, it missed measured formation enthalpies by 0.05 eV per atom and volumes by 1.5% on average. Its competing phases and elements may have used any of our builds. Put on one zero, their energies agreed within 0.13 meV per atom in nine of ten, but about one magnetic run in fifty ended in another state."}, "notes": ["A learned potential took the relaxation's first steps, and DFT finished it. No distortion of lower symmetry was looked for, except any that an order of spins or orbitals brings, so the crystal may be unstable against one.", "The hull is built from a list of measured and predicted phases of these elements, in the same method. Most of those were relaxed by a learned potential and then loosely by DFT, which in a few left the potential's cell as it was.", "In our tests the cohesive energies of 22 transition metals missed by 0.4 eV per atom on average, and a compound carries its elements' errors in proportion.", "The states at the Fermi level are averaged over about 0.1 eV.", "A label such as Ti1 counts that element's sites, in the structure's order.", "The formation energy is relative to ω-Ti (lower in r²SCAN than its usual form), fcc Pd (ferromagnetic in r²SCAN, unlike the real metal; the moments lower that metal by about 10 meV per Pd atom) and hcp Zn.", "Our list of phases has no other structure of this formula, so none was compared.", "r²SCAN can give a metal moments that are too large, or that the real one lacks, and can choose the wrong order."], "caution": "Some of these results are doubtful; see the notes after them.", "structure": {"cell": {"a": 3.974, "b": 7.592, "c": 12.019}, "sites": [["Ti", "2a", 0, 0, 0], ["Ti", "4i", 0, 0, 0.3233], ["Ti", "4j", 0.5, 0, 0.1618], ["Pd", "2d", 0.5, 0, 0.5], ["Zn", "4h", 0, 0.2388, 0.5], ["Zn", "8l", 0, 0.2558, 0.1638]], "relaxed_in": "r²SCAN", "before_relaxation": {"source": "a calculated one from the Alexandria database", "space_group": "Immm", "cell": {"a": 3.975, "b": 7.701, "c": 12.058}, "sites": [["Ti", "2a", 0, 0, 0], ["Ti", "4i", 0, 0, 0.3246], ["Ti", "4j", 0.5, 0, 0.1614], ["Pd", "2d", 0.5, 0, 0.5], ["Zn", "4h", 0, 0.2408, 0.5], ["Zn", "8l", 0, 0.2554, 0.165]]}}, "values": {"formation_energy_eV_per_atom": -0.271, "energy_above_hull_meV_per_atom": 64, "cohesive_energy_eV_per_atom": 3.3, "band_gap_eV": 0.0, "states_at_fermi_level_per_eV_per_atom": 0.52, "unenhanced_sommerfeld_coefficient_mJ_per_K2_per_mol_of_atoms": 1.23, "density_g_per_cm3": 6.76, "volume_Å3_per_atom": 15.11, "magnetic_order": "ferrimagnetic", "kind_of_order_is_decided_in_this_method": false, "net_moment_μB_per_formula_unit": 0.91, "dimensions_of_bonding": 3, "is_polar": false, "nearest_neighbours_Å": {"Pd–Zn": 2.69, "Ti–Zn": 2.72}, "neighbours": {"Ti1": "8 Zn (4 at 2.77 and 4 at 2.81 Å) and 4 Ti at 2.78 Å [cuboctahedron]", "Ti2": "8 Zn (4 at 2.72, 2 at 2.73 and 2 at 2.79 Å), 2 Ti at 2.78 Å and 2 Pd at 2.91 Å [cuboctahedron]", "Ti3": "8 Zn (6 at 2.78 and 2 at 2.80 Å) and 4 Ti at 2.78 Å [cuboctahedron]", "Pd": "8 Zn (4 at 2.69 and 4 at 2.70 Å) and 4 Ti at 2.91 Å [cuboctahedron]", "Zn1": "2 Pd at 2.69 Å, 6 Ti (2 at 2.78, 2 at 2.79 and 2 at 2.81 Å) and 4 Zn at 2.80 Å [cuboctahedron]", "Zn2": "1 Pd at 2.70 Å, 7 Ti at 2.72 to 2.80 Å and 4 Zn (2 at 2.80 and 2 at 2.87 Å) [cuboctahedron]"}, "shortest_distances_of_other_pairs_Å": {"Pd–Pd": 3.97}, "lowest_mixture_of_other_formulas": [{"formula": "TiZn", "space_group": "P4/mmm", "share_of_atoms": 0.5, "formation_energy_eV_per_atom": -0.263, "structure_is_by_analogy": true}, {"formula": "TiZn2", "space_group": "P6_3/mmc", "share_of_atoms": 0.25, "formation_energy_eV_per_atom": -0.29, "structure_is_from": "the Materials Project"}, {"formula": "TiPdZn", "space_group": "P6_3/mmc", "share_of_atoms": 0.25, "formation_energy_eV_per_atom": -0.524, "structure_is_by_analogy": true}], "energy_above_that_mixture_meV_per_atom": 64}, "notes_on_the_results": {"notes": ["The magnetic order is undecided, since the lowest states are too close to rank with confidence.", "In its magnetic order, a distortion shifts atoms by up to 0.02 Å, which is averaged out in the structure that is given."]}, "run_times": {"relaxation_and_ground_state": ["The learned potential PET-MAD, first guess at the structure, which DFT may not use (12 atoms): 21 s on 4 vCPUs (AMD EPYC).", "r²SCAN single point, 2 runs (12 atoms): 14 s (48 k-points, spin-polarised) and 15 s (288 k-points, light settings) on 4 vCPUs (AMD EPYC).", "r²SCAN single point, 34 runs (spin-polarised): from 10 s (12 atoms, 288 k-points, light settings) to 76 s (48 atoms, 72 k-points, light settings) on 16 vCPUs (AMD EPYC), summing to 17 min.", "r²SCAN relaxation, 4 runs (spin-polarised): from 25 s (12 atoms, 225 k-points, 6 steps) to 2.1 min (24 atoms, 5×5×5 k-mesh, 6 steps) on 16 vCPUs (AMD EPYC), summing to 3.6 min.", "r²SCAN single point with band energies (12 atoms, 540 k-points, bands at 192 k-points, spin-polarised): 55 s on 16 vCPUs (AMD EPYC).", "Together these used 5.8 vCPU-hours."]}}